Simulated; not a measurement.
{"formula": "Cs3Np2Cl9", "space_group": "R-3c", "property": "electric field gradients and quadrupole couplings", "method": {"name": "r²SCAN+U (U = 1 eV on Np)", "program": "dft", "known_error": "In our tests on 74 crystals, none a known magnet or with a U, 83 quadrupole couplings lay typically 10% from the measured ones, but small ones can be far off, and in four salts with nearly degenerate d orbitals Fe's Mössbauer splittings were mostly 1.6 to 3 times too large."}, "notes": ["The gradients are for atoms at rest. Vzz is the tensor's principal value of largest size. A coupling is the size of eQVzz/h, for the isotope's tabulated quadrupole moment Q (Stone, IAEA, INDC(NDS)-0833, 2021). A site's number counts its element's sites in the structure's order.", "Spin–orbit coupling is left out, which can move the gradients at and beside Np. In our tests it moved some heavy elements' by next to nothing, and Bi's in Bi₂Se₃ by over half.", "The gradients are those of the magnetic state, whose order, uneven filling of the orbitals or slight distortion can give a site a gradient or an asymmetry that the structure's symmetry forbids. Where it makes a site's atoms differ, the largest is given. An NQR line leaves out the hyperfine field of that order, which would split it.", "The remaining notes are on the crystal's structure and ground state.", "The ground state's moments on neptunium are the spins alone, without the orbital moments that spin–orbit coupling brings. The real moments on neptunium, and their order, may be quite different, or they may vanish.", "r²SCAN+U can choose the wrong magnetic order, or give one to a crystal that really has none."], "caution": "The crystal's structure or ground state is in some doubt; see the notes after the results.", "values": {"sites": {"Cs": {"Vzz_1e21_V_per_m2": -3.16, "asymmetry": 0.11, "isotope": "133Cs", "quadrupole_coupling_size_MHz": 0.262, "highest_NQR_line_MHz": 0.056}, "Np": {"Vzz_1e21_V_per_m2": null}, "Cl1": {"Vzz_1e21_V_per_m2": -3.74, "asymmetry": 0.07, "Vzz_axis": "at right angles to c", "isotope": "35Cl", "quadrupole_coupling_size_MHz": 7.39, "highest_NQR_line_MHz": 3.7}, "Cl2": {"Vzz_1e21_V_per_m2": 1.82, "asymmetry": 0.39, "Vzz_axis": "towards a neighbouring Np", "isotope": "35Cl", "quadrupole_coupling_size_MHz": 3.6, "highest_NQR_line_MHz": 1.84}}}, "structure": {"cell": {"a": 13.403, "c": 18.524}, "sites": [["Cs", "18e", 0.3341, 0, 0.25], ["Np", "12c", 0, 0, 0.1435], ["Cl", "18e", 0.8466, 0, 0.25], ["Cl", "36f", 0.0105, 0.1851, 0.4177]], "relaxed_in": "r²SCAN+U (U = 1 eV on Np)", "starting_structure": "a calculated one from the Alexandria database"}, "ground_state": {"method": "r²SCAN+U", "program": "dft", "energy_above_hull_meV_per_atom": 29, "magnetic_order": "antiferromagnetic"}, "notes_on_the_results": {"notes": ["In 10²¹ V/m², Vzz comes out as +10.4 (asymmetry 0.00) at Np. That isn't given as a value, since the f shell may be partly filled, and this calculation can't be relied on for which of its orbitals are filled.", "By Löwdin's projections, Cl1's p orbital along the axis of Vzz holds 1.85 electrons, and the two across it 1.78 each on average; Cl2's p orbital along the axis of Vzz holds 1.77 electrons, and the two across it 1.83 each on average. These counts move charge from anions to cations, so they compare only between sites with like neighbours, and to about 0.03 electron. In our tests an imbalance of under 0.2 electron followed the gradient poorly.", "The remaining notes are on the crystal's structure and ground state.", "The electrons with a U may settle in several states, and this is the lowest that a search found in this cell."]}, "run_times": {"this_property": ["r²SCAN+U single point with electric field gradients (28 atoms, 50 k-points, spin-polarised): 76 s on 16 vCPUs (Intel Xeon).", "r²SCAN+U single point (28 atoms, 50 k-points, spin-polarised): 2.4 min on 16 vCPUs (Intel Xeon).", "Together these used 58 vCPU-minutes."]}}